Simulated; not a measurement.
{"formula": "GaNpCl4", "space_group": "R-3m", "property": "magnetic ground state among collinear orders", "method": {"name": "r²SCAN+rVV10", "program": "dft", "known_error": "On compounds of Ce, Yb and the actinides in our tests, it told rightly whether a magnet has a net moment or is an antiferromagnet in 29 of 41, and gave moments to 30 of 43 that have no magnetic order."}, "notes": ["The moments are spins alone, and a site's is that within a sphere whose radius is about 0.4 of its atom's shortest bond.", "The values with spin–orbit coupling rest on a further run, with no atom moved and the spins started along c. All the others leave it out. A small change in an actinide's spin doesn't show that the coupling matters little.", "A partly filled 5f shell has several states in r²SCAN, and a calculation can end in one that is up to 0.1 eV per atom above the lowest, with another gap and another ranking of the magnetic orders.", "The moments on neptunium are the spins alone, without the orbital moment, which opposes the spin and is usually as large or larger. The real moments on neptunium, and their order, may be quite different, or they may vanish.", "r²SCAN puts the filled 5f levels of neptunium too high and the empty ones too low, so the real gap may be much wider than r²SCAN's, as it was by 1.5 to 2 eV in our tests of three dioxides."], "caution": "Some of these results are doubtful; see the notes after them.", "structure": {"cell": {"a": 4.887, "c": 23.773}, "sites": [["Ga", "3a", 0, 0, 0], ["Np", "3b", 0, 0, 0.5], ["Cl", "6c", 0, 0, 0.1364], ["Cl", "6c", 0, 0, 0.3848]], "relaxed_in": "r²SCAN+rVV10", "starting_structure": "a calculated one from the Alexandria database"}, "values": {"magnetic_order": "ferromagnetic", "kind_of_order_is_decided_in_this_method": false, "net_moment_μB_per_formula_unit": 4.0, "magnetisation_T": 0.28, "site_moments_μB": {"Np": 3.69}, "with_spin_orbit": {"sizes_of_spin_moments_μB": {"Np": 3.57}, "net_spin_moment_μB_per_formula_unit": 3.88}, "without_it_on_the_same_k_points": {"sizes_of_spin_moments_μB": {"Np": 3.7}, "net_spin_moment_μB_per_formula_unit": 4.0}, "list_of_orders": [{"order": "parallel spins", "energy_meV_per_magnetic_atom": 0}, {"order": "spins opposed in none of the Np–Np pairs at 4.89 Å and all at 8.41 Å", "energy_meV_per_magnetic_atom": 0.0}, {"order": "spins opposed in 1/3 of the Np–Np pairs at 4.89 Å and half at 8.41 Å", "energy_meV_per_magnetic_atom": 2.3}, {"order": "spins opposed in 2/3 of the Np–Np pairs at 4.89 Å and half at 8.41 Å", "energy_meV_per_magnetic_atom": 4.5}]}, "ground_state": {"method": "r²SCAN+rVV10", "program": "dft", "energy_above_hull_meV_per_atom": 126}, "notes_on_the_results": {"notes": ["By their coarse meshes of k-points, the list's energies can be several meV off.", "The crystal's relaxation moved far from the starting structure.", "The crystal's relaxation began in space group C2/c with 12 atoms in the primitive cell, and ended within 0.03 Å of the higher symmetry of space group R-3m.", "The crystal's strongest bonds, judged by their lengths, formed layers before its relaxation, and now form a three-dimensional network.", "The magnetic order is undecided, since the lowest states are too close to rank with confidence. One of them has opposed spins and no net moment, and the values are for another.", "This is the lowest state found from 13 collinear starts. The list's distances and energies, per Np, are from rougher runs with fewer k-points, on the structure relaxed from parallel spins. With the two compared states relaxed and with the full k-points, the best other state lies 0.1 meV per Np higher. In the rougher runs, an opposed order at +2.3 meV per Np has a gap in r²SCAN+rVV10 that is 0.10 eV wider than parallel spins'. The list leaves out further states, from +4.6 up."]}}